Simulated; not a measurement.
{"formula": "ZnGaAlO4", "space_group": "Imma", "property": "point defect", "of": {"defect": "N on O's site", "site": ["O", "8i", 0.2298, 0.25, 0.0176]}, "method": {"name": "DD-RSH-CAM supercell at one k-point, with the atoms held where r²SCAN left them after a search in PBEsol, and corrected for its size", "program": "VASP 6.6.1, with our DFT code for the band gap and the permittivities, and pydefect 0.10.1 for the correction", "known_error": "Four deep acceptors' levels were 0.4 to 1.2 eV deeper than measured."}, "notes": ["Only the nearest neighbours are listed, so longer bonds may be left out.", "The remaining notes are on the crystal's structure and ground state.", "The gap in r²SCAN is typically 20 to 30% too narrow, by our tests."], "caution": "Some of these results are doubtful; see the notes after them.", "structure": {"cell": {"a": 5.76, "b": 5.835, "c": 8.22}, "sites": [["Zn", "4e", 0, 0.25, 0.6266], ["Ga", "4a", 0, 0, 0], ["Al", "4c", 0.25, 0.25, 0.25], ["O", "8h", 0, 0.0309, 0.2414], ["O", "8i", 0.2298, 0.25, 0.0176]], "relaxed_in": "r²SCAN", "starting_structure": "a calculated one from the Alexandria database"}, "values": {"host_band_gap_eV": 6.78, "stable_charges": [3, 2, 0, -1], "further_charges_may_be_stable": true, "transition_levels": [{"charges": "+3/+2", "above_valence_band_eV": 1.63, "below_conduction_band_eV": 5.15}, {"charges": "+2/0", "above_valence_band_eV": 2.37, "below_conduction_band_eV": 4.41}, {"charges": "0/-1", "above_valence_band_eV": 3.24, "below_conduction_band_eV": 3.54}]}, "ground_state": {"method": "r²SCAN", "program": "our DFT code", "energy_above_hull_meV_per_atom": 8, "magnetic_order": "none"}, "notes_on_the_results": {"notes": ["Charges from +3 to −1 were calculated, in a supercell of 84 atoms whose images lie 10.0 Å apart. There, at one mean-value k-point, away from Γ, VASP relaxed 21 defect structures with PBEsol, and then, with r²SCAN, the best at each charge that the defect held. A relaxation stops, often at its first step in the second functional, once it is predicted to gain under 4 meV more in the first or 8 meV in the second, and that gain is counted. One that runs out of steps may have up to 50 meV left. The size correction (after Kumagai and Oba) uses a static permittivity of 9.4 to 9.7 by axis. Of two sites it is on the one that is lowest at a charge of −1, by 0.18 eV in PBEsol. Its other charges were started only there, and on another site its levels may differ.", "VASP then ran DD-RSH-CAM on five of the defect's structures and on the perfect cell, with the atoms held. Those are the states that were stable in r²SCAN or might become so, and the hybrid hasn't tested any other charge. The valence-band top is the perfect cell's highest level, moved by r²SCAN's step from its k-point to the true top, and the gap of 6.8 eV is DD-RSH-CAM's by our DFT code. DD-RSH-CAM's share of exact exchange falls from 100% at short range to 28% at long range, which is the inverse of the crystal's electronic permittivity, and is half way between at 0.3 Å.", "As the Fermi level rises through the gap, the defect's charge goes from +3 to +2, then 0, then −1. (+3/+2) lies 1.63 eV above the valence-band top and 5.15 eV below the conduction-band bottom. (+2/0) lies 2.37 eV above the valence-band top and 4.41 eV below the conduction-band bottom. It takes more than one electron at once, but there the charge +1 lies 0.10 eV higher, so near that a negative U isn't shown. (0/−1) lies 3.24 eV above the valence-band top and 3.54 eV below the conduction-band bottom.", "Counting from the valence-band top, the study from r²SCAN's energies, in HSE06's gap of 5.1 eV, has (+3/+2) at 0.29 eV; (+2/+1) at 0.79 eV; (+1/0) at 1.28 eV; (0/−1) at 2.18 eV. That puts (+3/+2) 4.81 eV, (+2/+1) 4.31 eV, (+1/0) 3.82 eV and (0/−1) 2.92 eV below HSE06's conduction-band bottom.", "At a charge of −1, it has 1 Zn at 1.89 Å, 1 Al at 1.89 Å and 2 Ga at 1.90 Å, where O had 1 Al at 1.91 Å, 1 Zn at 1.96 Å and 2 Ga at 1.98 Å. At a charge of 0, with one unpaired electron and 65% of the atoms' spin on one N, it has 1 Zn at 1.90 Å, 1 Al at 1.93 Å and 2 Ga at 2.03 Å, where O had 1 Al at 1.91 Å, 1 Zn at 1.96 Å and 2 Ga at 1.98 Å. At a charge of +2, with one unpaired electron and 74% of the atoms' spin on one N, it has 1 O at 1.45 Å, 1 Al at 1.93 Å and 1 Zn at 1.99 Å, where O had 1 Al at 1.91 Å, 1 Zn at 1.96 Å and 2 Ga at 1.98 Å (of which 2 Ga are now 2.29 to 2.92 Å away), and lies 0.8 Å off the site. At a charge of +3, it has 2 O at 1.40 to 1.60 Å, 1 Al at 1.84 Å and 1 Ga at 2.14 Å, where O had 1 Al at 1.91 Å, 1 Zn at 1.96 Å and 2 Ga at 1.98 Å (of which 1 Zn is now 3.28 Å away and 1 Ga is now 3.20 Å away), and lies 1.5 Å off the site, and one Al atom has moved 0.8 Å away from the defect's site.", "At a charge of +1, DD-RSH-CAM leaves a force of 1.4 eV/Å, net of any in the perfect cell, on an atom of a localised state that misses being stable by 0.10 eV, so that state might gain up to some tenths of an eV by relaxing.", "In the study in r²SCAN, the last hole at a charge of +3 is bound hardly more deeply, if at all, than one that traps itself in the perfect crystal, which gains 0.31 eV with its self-interaction avoided. So it may belong or pass to the host, and that charge may not be stable. In our tests on nine oxides of Zn, Cd or main-group metals, DD-RSH-CAM's gap was always wider than the measured one, by 0.7 eV on average. So this gap may be too wide, and levels may lie nearer one edge or both than is given."]}, "run_times": {"this_property": ["Our DFT code, r²SCAN DFPT permittivity and Born charges with their ground state (14 atoms, 4×4×4 k-mesh, further k-points of its own for the field's response): 10 s on 16 vCPUs (AMD EPYC).", "Our DFT code, RPA@r²SCAN dielectric matrix at one q-point with its ground state (14 atoms, 4 k-points, 1,240 empty bands, 150 eV screening cutoff): 10 s on 16 vCPUs (AMD EPYC).", "Our DFT code, DD-RSH-CAM single point (14 atoms, 48 k-points): 13 s on 16 vCPUs (AMD EPYC 9R45).", "Our DFT code, DD-RSH-CAM's screened stand-in single point with band energies (14 atoms, 48 k-points, bands at 2 k-points): 32 s on 16 vCPUs (Intel Xeon).", "Our DFT code, r²SCAN single point (14 atoms, 4×4×4 k-mesh): 5 s on 4 vCPUs (Intel Xeon 6975P-C).", "Our DFT code, HSE06 single point with band energies (14 atoms, 48 k-points, bands at 2 k-points): 25 s on 16 vCPUs (Intel Xeon).", "Our DFT code, r²SCAN single point with band energies (14 atoms, 5×5×5 k-mesh, bands at 4 k-points): 9 s on 4 vCPUs (Intel Xeon 6975P-C).", "Our DFT code, r²SCAN DFPT Γ-point phonons, permittivity and Born charges with their ground state (14 atoms, 4×4×4 k-mesh, further k-points of its own for the field's response): 63 s on 4 vCPUs (Intel Xeon 6975P-C).", "pydefect, finite-size charge corrections, 27 runs: 2 to 4 s each on 4 vCPUs, summing to 90 s.", "Its runs, timed or not, include those on the perfect crystal, and the semilocal search for the defect's structures."]}}